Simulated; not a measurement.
{"formula": "K3PuSb2Te6", "space_group": "C2/m", "property": "electric field gradients and quadrupole couplings", "method": {"name": "r²SCAN+rVV10", "program": "dft", "known_error": "In our tests on 74 crystals, none a known magnet or with a U, 83 quadrupole couplings lay typically 10% from the measured ones, but small ones can be far off, and in four salts with nearly degenerate d orbitals Fe's Mössbauer splittings were mostly 1.6 to 3 times too large."}, "notes": ["The gradients are for atoms at rest. Vzz is the tensor's principal value of largest size. A coupling is the size of eQVzz/h, for the isotope's tabulated quadrupole moment Q (Stone, IAEA, INDC(NDS)-0833, 2021). A site's number counts its element's sites in the structure's order.", "Spin–orbit coupling is left out, which can move the gradients at and beside Pu, Sb and Te. In our tests it moved some heavy elements' by next to nothing, and Bi's in Bi₂Se₃ by over half.", "The gradients are those of the magnetic state, whose order, uneven filling of the orbitals or slight distortion can give a site a gradient or an asymmetry that the structure's symmetry forbids. Where it makes a site's atoms differ, the largest is given. An NQR line leaves out the hyperfine field of that order, which would split it.", "The remaining notes are on the crystal's structure and ground state.", "A partly filled 5f shell has several states in r²SCAN, and a calculation can end in one that is up to 0.1 eV per atom above the lowest, with another gap and another ranking of the magnetic orders.", "Spin–orbit coupling, which is left out, splits the 5f bands of plutonium, and may change the band gap markedly.", "With moments on an open 5f shell, the gap in r²SCAN+rVV10 was typically one to two thirds of HSE06's in our tests, both without spin–orbit coupling, which may narrow them.", "r²SCAN+rVV10 can choose the wrong magnetic order, or give one to a crystal that really has none."], "caution": "The crystal's structure or ground state is in some doubt; see the notes after the results.", "values": {"sites": {"K1": {"Vzz_1e21_V_per_m2": -1.26, "asymmetry": 0.18, "isotope": "39K", "quadrupole_coupling_size_MHz": 1.83, "highest_NQR_line_MHz": 0.92}, "K2": {"Vzz_1e21_V_per_m2": -0.99, "asymmetry": 0.26, "isotope": "39K", "quadrupole_coupling_size_MHz": 1.45, "highest_NQR_line_MHz": 0.733}, "Pu": {"Vzz_1e21_V_per_m2": null}, "Sb": {"Vzz_1e21_V_per_m2": -1.83, "asymmetry": 0.16, "Vzz_axis": "at 58° to its shortest bond (to Te)", "isotope": "121Sb", "quadrupole_coupling_size_MHz": 24.0, "highest_NQR_line_MHz": 7.17}, "Te1": {"Vzz_1e21_V_per_m2": -26.9, "asymmetry": 0.14}, "Te2": {"Vzz_1e21_V_per_m2": -24.1, "asymmetry": 0.14}}}, "structure": {"cell": {"a": 7.808, "b": 13.526, "c": 8.52, "beta": 107.91}, "sites": [["K", "2a", 0, 0, 0], ["K", "4g", 0, 0.334, 0], ["Pu", "2d", 0, 0.5, 0.5], ["Sb", "4h", 0, 0.1672, 0.5], ["Te", "4i", 0.2305, 0, 0.7118], ["Te", "8j", 0.2399, 0.3303, 0.71]], "relaxed_in": "r²SCAN+rVV10", "starting_structure": "a calculated one from the Alexandria database"}, "ground_state": {"method": "r²SCAN+rVV10", "program": "dft", "energy_above_hull_meV_per_atom": 4, "magnetic_order": "antiferromagnetic", "kind_of_order_is_decided_in_this_method": false}, "notes_on_the_results": {"notes": ["In 10²¹ V/m², Vzz comes out as +5.65 (asymmetry 0.02) at Pu. That isn't given as a value, since the f shell may be partly filled, and this calculation can't be relied on for which of its orbitals are filled.", "By Löwdin's projections, Sb's p orbital along the axis of Vzz holds 0.88 electrons, and the two across it 0.85 each on average. These counts move charge from anions to cations, so they compare only between sites with like neighbours, and to about 0.03 electron. In our tests an imbalance of under 0.2 electron followed the gradient poorly.", "The remaining notes are on the crystal's structure and ground state.", "The ground state's moments on plutonium are the spins alone, without the orbital moments that spin–orbit coupling brings. The real moments on plutonium, and their order, may be quite different, or they may vanish.", "The magnetic order is undecided, since the lowest states are too close to rank with confidence.", "The gap depends on the order: in r²SCAN+rVV10 and on the same k-points, another state, with a net moment of 5.0 μB per formula unit, has a gap that is 0.07 eV narrower."]}, "run_times": {"this_property": ["r²SCAN+rVV10 single point with electric field gradients (24 atoms, 80 k-points, spin-polarised): 14 min on 16 vCPUs (Intel Xeon).", "r²SCAN+rVV10 single point (24 atoms, 80 k-points, spin-polarised): 9.9 min on 16 vCPUs (Intel Xeon).", "Together these used 6.4 vCPU-hours."]}}